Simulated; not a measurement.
{"formula": "SrMnCoP2", "space_group": "I-4m2", "property": "relaxed structure and formation energy", "method": {"name": "r²SCAN", "program": "dft", "known_error": "On magnetic metals in our tests, it missed measured formation enthalpies by 0.08 eV per atom and volumes by 2% on average. Its competing phases and elements may have used any of our builds. Put on one zero, their energies agreed within 0.13 meV per atom in nine of ten, but about one magnetic run in fifty ended in another state."}, "notes": ["A learned potential took the relaxation's first steps, and DFT finished it. No distortion of lower symmetry was looked for, except any that an order of spins or orbitals brings, so the crystal may be unstable against one.", "The hull is built from a list of measured and predicted phases of these elements, in the same method. Most of those were relaxed by a learned potential and then loosely by DFT, which in a few left the potential's cell as it was.", "In our tests the cohesive energies of 22 transition metals missed by 0.4 eV per atom on average, and a compound carries its elements' errors in proportion.", "The states at the Fermi level are averaged over about 0.1 eV.", "Our list of phases has no other structure of this formula, so none was compared.", "r²SCAN puts the magnetic metals Cr, Fe and Co too low in energy beside many of their compounds, so one that has been made can seem unstable, most of all where that element is among its competing phases. In our tests, the formation energies of CoSb, Co₂P, Zr₂Co, HfCo₂, FeGe, FeSi and Cr₃Si lay about 0.1 to 0.2 eV per atom above measured ones, but those of Pt's alloys with Cr or Fe (CrPt₃, FePt, FePt₃ and Fe₃Pt) lay about as far below.", "r²SCAN can give a metal moments that are too large, or that the real one lacks, and can choose the wrong order."], "structure": {"cell": {"a": 3.832, "c": 12.074}, "sites": [["Sr", "2a", 0, 0, 0], ["Mn", "2c", 0, 0.5, 0.25], ["Co", "2d", 0, 0.5, 0.75], ["P", "4e", 0, 0, 0.3548]], "relaxed_in": "r²SCAN", "before_relaxation": {"source": "a calculated one from the Open Quantum Materials Database", "space_group": "I-4m2", "cell": {"a": 3.804, "c": 11.52}, "sites": [["Sr", "2a", 0, 0, 0], ["Mn", "2c", 0, 0.5, 0.25], ["Co", "2d", 0, 0.5, 0.75], ["P", "4e", 0, 0, 0.3477]]}}, "values": {"formation_energy_eV_per_atom": -0.859, "energy_above_hull_meV_per_atom": 62, "cohesive_energy_eV_per_atom": 4.16, "band_gap_eV": 0.0, "states_at_fermi_level_per_eV_per_atom": 0.33, "unenhanced_sommerfeld_coefficient_mJ_per_K2_per_mol_of_atoms": 0.78, "density_g_per_cm3": 4.93, "volume_Å3_per_atom": 17.73, "magnetic_order": "ferrimagnetic", "kind_of_order_is_decided_in_this_method": true, "net_moment_μB_per_formula_unit": 1.92, "dimensions_of_bonding": 3, "is_polar": false, "nearest_neighbours_Å": {"Co–P": 2.3, "Mn–P": 2.3, "Sr–P": 3.23}, "neighbours": {"Sr": "8 P at 3.23 Å [SrP₈ cube]", "Mn": "4 P at 2.30 Å and 4 Co at 2.71 Å [MnP₄ tetrahedron]", "Co": "4 P at 2.30 Å and 4 Mn at 2.71 Å [CoP₄ tetrahedron]", "P": "2 Mn at 2.30 Å, 2 Co at 2.30 Å and 4 Sr at 3.23 Å"}, "shortest_distances_of_other_pairs_Å": {"Sr–Mn": 3.58, "Sr–Co": 3.58, "Sr–Sr": 3.83, "Mn–Mn": 3.83, "Co–Co": 3.83}, "lowest_mixture_of_other_formulas": [{"formula": "SrCo2P2", "space_group": "I4/mmm", "share_of_atoms": 0.5, "formation_energy_eV_per_atom": -0.845, "structure_is_from": "the Materials Project"}, {"formula": "SrMn2P2", "space_group": "I4/mmm", "share_of_atoms": 0.5, "formation_energy_eV_per_atom": -0.997, "structure_is_by_analogy": true}], "energy_above_that_mixture_meV_per_atom": 62}, "notes_on_the_results": {"notes": ["Through its 8 P, Sr shares faces with 4 Sr, edges with 4 Sr, 4 Mn and 4 Co, and corners with 8 Mn and 8 Co. Through its 4 P, Mn shares edges with 4 Sr and 4 Co, and corners with 8 Sr and 4 Mn (Mn–P–Mn 113°). Through its 4 P, Co shares edges with 4 Sr and 4 Mn, and corners with 8 Sr and 4 Co (Co–P–Co 113°).", "The formation energy is relative to fcc Sr (ferromagnetic in r²SCAN, unlike the real metal; the moments lower that metal by about 8 meV per Sr atom), antiferromagnetic δ-Mn (lower in r²SCAN than its usual form), ferromagnetic fcc Co (lower in r²SCAN than its usual form) and black P (measured enthalpies usually start from red P or else from white P, which lies higher).", "The relaxed crystal is itself among the listed phases, one from OQMD."]}, "run_times": {"relaxation_and_ground_state": ["The learned potential PET-OMat, first guess at the structure, which DFT may not use (5 atoms): 11 s on 4 vCPUs (AMD EPYC).", "r²SCAN single point, 2 runs (spin-polarised): 19 s (5 atoms, 100 k-points) and 5.0 min (10 atoms, 256 k-points, light settings) on 4 vCPUs (AMD EPYC).", "r²SCAN single point, 2 runs (20 atoms, 128 k-points, spin-polarised, light settings): 93 s to 7.9 min each on 16 vCPUs (AMD EPYC).", "r²SCAN relaxation (5 atoms, 512 k-points, spin-polarised, 7 steps): 37 s on 4 vCPUs (AMD EPYC).", "r²SCAN single point, 7 runs (spin-polarised): from 12 s (5 atoms, 512 k-points, light settings) to 28 s (10 atoms, 256 k-points, light settings) on 4 vCPUs (AMD EPYC), summing to 2.4 min.", "r²SCAN single point, 2 runs (10 atoms, 288 k-points, spin-polarised, light settings): 19 to 20 s each on 16 vCPUs (AMD EPYC).", "r²SCAN single point with band energies (5 atoms, 972 k-points, bands at 210 k-points, spin-polarised): 17 s on 16 vCPUs (AMD EPYC).", "r²SCAN single point with band energies, 2 runs (5 atoms, 972 k-points, spin-polarised): 22 s (bands at 6 k-points) and 24 s (bands at 27 k-points) on 4 vCPUs (AMD EPYC).", "Together these used 3.4 vCPU-hours."]}}